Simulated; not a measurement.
{"title": "the first reaction of Br₂ near the Si–H end group's bond of (*Si)(*SiH)₂SiH, on Si(110), with one H on each top Si atom", "sort": "an etchant's first reaction at a bond", "process": "chemical etching, by neutral molecules or atoms in a vacuum, with no ions, light or solvent", "equation": "the surface + Br₂(g) → Br (on a further Si50) + Br (on the site's own Si49 and its neighbour H73), with the surface's Si49–H73 (the named bond) parted", "notation": "A star marks an atom that is bound to the rest of the solid, a dot a dangling bond, and (g) one molecule or atom in the gas.", "surface": "Si(110), with one H on each top Si atom.", "molecules": ["Br₂, bromine"], "method": {"slab": "The slab was cut from the bulk crystal, with 5 atomic layers and an H-capped back. The lowest layer and its H are held. For this record DFT relaxed all but the 24 held atoms of the slab's 84 (Si₆₀H₂₄), in a periodic cell of 11.53 by 10.87 Å at 90° (1.25 nm²) that is 27.5 Å high. The cell's sides and the held atoms' places were set beforehand, with our DFT code, another plane-wave PAW code.", "dft": "Plane-wave PAW DFT in VASP 6.6.1, with a cutoff of 500 eV, a 2×2 mesh of k-points shifted from Γ by 0.5 and 0.5 of a step, Gaussian smearing of 0.01 eV and a dipole correction. Each gas is one molecule in a box, at the same cutoff. The PAW datasets are VASP's Br_GW, H_GW and Si, whose projectors are applied in real space on slabs. Structures were converged on r²SCAN+rVV10's own forces, to 0.03 eV/Å unless a doubt says otherwise, by our optimiser, in which a learned potential only chooses the next point. Each energy is then a single point from a fresh start, with its total moment held at a whole number. Where a closed shell on a slab had orbitals that polarise easily, or a narrow gap, a start with opposed moments was tried too, and a triplet if that won, if the gap was narrow or, in r²SCAN+rVV10, if one atom had filled and empty levels close together. A molecule with a small gap was tried at other total moments. Other methods began from r²SCAN+rVV10's moments, and on a slab kept an open shell's total. The lowest state is given, and that search can miss a lower one. The values in HSE06-D3(BJ), rev-vdW-DF2 and RPBE are such single points on r²SCAN+rVV10's structures, and not those methods' own minima or saddles. RPBE has no dispersion term, so can put a state that dispersion binds, as it does a large adsorbed molecule, far too high. Short launches in RPBE start each run, seed its spins, and print the charges of r²SCAN+rVV10's orbitals, which they then hold still. Their energies and forces, of which VASP can warn, aren't used. HSE06's exact exchange is on VASP's coarser grid (PRECFOCK = Fast), which by an estimate puts about 1% of such cases off by 0.02 to 0.05 eV, or over 10% of a small value.", "search": "Paths were searched with the potential PET-MAD (PET-MAD-S 1.6, learned from r²SCAN without spin), with D3(BJ) added. From 3 choices of reacting atoms it relaxed 112 poses with the bonds half made, tried to climb from 16 of them to saddles, and drove the bonds from 10 other starts, and found 10 paths, repeats included. The choices were of these sorts: end on; side on. 3 of the lowest paths were then tried in DFT. Each saddle has a negative curvature in DFT, and was followed down on both sides. A lower path, or another reaction altogether, may exist. Any barrier between the gas and the path's start wasn't searched for in DFT. Beside those counts, a second search from 40 new starts, with another learned potential, offered DFT no further path. Paths that begin after some other reaction were refused. ", "zero_point_terms": "They are harmonic, from the vibrations of 16 atoms at and around the reacting bonds, with all the others held. DFT's are from central differences of 0.03 Å, which soften the turning of an X–H, so that a free H₂'s or HF's reads up to about 200i cm⁻¹. "}, "known_errors": ["Where 17 saddles from the same search were set against experiments, mostly for small molecules on silicon and metals, r²SCAN+rVV10's energy from the gas was off by 0.38 eV on average (70% of their mean size), and too low in 16. Against seven measured activation energies of eliminations from silanes, halodisilanes and germanes in the gas, r²SCAN+rVV10 with zero-point terms was off by 0.18 eV on average (8%), and missed our mark on the changes between like reactions (0.28 eV off, or about 100% of their mean size). On those molecules ωB97M-V (7%) and CCSD(T) (5%) met our marks. The highest step of one atom's removal didn't predict the measured activation energies of eight whole etches of Si and SiO₂, and missed our mark. Three of those, all by halogens or their atoms, had a stage for which no path to a stable product was found, and the other five were off by 0.8 eV on average (about 80%). These checks, and any counts of repeated searches, are from calculations in our DFT code, another code. The quickest 26 of 28 steps that were searched afresh in both codes had the same sort of outcome, though in one a search found only a part of the path. Their r²SCAN+rVV10 barriers and other energies differed by a mean 0.018 eV (under 2%), and by at most 0.05 eV but for two reaction energies (0.13 and 0.28 eV), whose searches probably found different products. The other 2 weren't compared.", "In a random 44 steps with a whole barrier, a harder search from another seed moved that by a mean 0.04 eV (3%), and lowered no highest saddle by over 0.05 eV, but in two it found only a barrier 0.3 or 0.5 eV (5 or 48%) higher. Of eight with a partial or stray path, it lowered one by 1.05 eV (75% of those barriers' mean). Of 11 with no barrier, it gave a saddle in one. ", "Energies are electronic ones, extrapolated to no smearing, with no zero-point, thermal or entropy terms and no spin–orbit coupling. They hold for this slab and coverage, and the slab's size wasn't varied for this case.", "Only this bond was searched, so the etchant may react more easily at another. "], "doubts": ["Some of these results are doubtful; see the notes after them."], "reacting_bonds": {"mechanism_searched": "A search for the cleavage of just this bond found no path from the whole etchant and surface. So this one asked only for one Br–Br bond's parting beside it, and the equation tells what followed.", "bonds_to_break": ["Br85–Br86"], "other_pairs_that_may_bond_or_part": ["Si49–H73", "Si49–Br85", "Si50–Br86", "H73–Br85"]}, "outcome": "One saddle was found on the path. At the path's end H73–Br85 is a whole molecule, which only leans on Si49, 2.6 Å away. ", "values": [{"quantity": "barrier", "definition": "The energy of the saddle less that of the path's start.", "eV": {"r²SCAN+rVV10": 0.48, "HSE06-D3(BJ)": 0.53, "rev-vdW-DF2": 0.44, "RPBE": 0.85}, "agreement": "The slab's 3 methods with dispersion span 0.09 eV, or 19% of r²SCAN+rVV10's value.", "zero_point_term_to_add_eV": {"r²SCAN+rVV10": -0.03}}, {"quantity": "saddle's energy from the gas", "definition": "The energy of the saddle less that of the reactants apart. It's negative where the saddle lies below the gas's level.", "eV": {"r²SCAN+rVV10": 0.21, "HSE06-D3(BJ)": 0.22, "rev-vdW-DF2": 0.12, "RPBE": 0.85}, "agreement": "The slab's 3 methods with dispersion agree on the sign, and span 0.10 eV, or 48% of r²SCAN+rVV10's value. RPBE, without dispersion, has the same sign as r²SCAN+rVV10.", "zero_point_term_to_add_eV": {"r²SCAN+rVV10": -0.04}}, {"quantity": "reverse barrier", "definition": "The energy of the saddle less that of the path's end.", "eV": {"r²SCAN+rVV10": 0.1, "HSE06-D3(BJ)": 0.15, "rev-vdW-DF2": 0.08, "RPBE": 0.1}, "agreement": "The slab's 3 methods with dispersion span 0.07 eV.", "zero_point_term_to_add_eV": {"r²SCAN+rVV10": -0.04}}, {"quantity": "adsorption energy", "definition": "The energy of the path's start less that of the reactants apart. It's negative where the gas binds, before it reacts. Only places near the reacting sites were searched.", "eV": {"r²SCAN+rVV10": -0.27, "HSE06-D3(BJ)": -0.3, "rev-vdW-DF2": -0.32, "RPBE": 0.0}, "agreement": "The slab's 3 methods with dispersion agree on the sign, and span 0.05 eV, or 19% of r²SCAN+rVV10's value.", "zero_point_term_to_add_eV": {"r²SCAN+rVV10": -0.01}}, {"quantity": "reaction energy", "definition": "The energy of the path's end less that of the reactants apart. It's negative where the step releases energy. The product is the minimum in which this path ends, and may not be the lowest.", "eV": {"r²SCAN+rVV10": 0.11, "HSE06-D3(BJ)": 0.08, "rev-vdW-DF2": 0.04, "RPBE": 0.75}, "agreement": "The slab's 3 methods with dispersion agree on the sign, and span 0.07 eV, or 64% of r²SCAN+rVV10's value. RPBE, without dispersion, has the same sign as r²SCAN+rVV10.", "zero_point_term_to_add_eV": {"r²SCAN+rVV10": 0.0}}], "rate_constants": {"about": "log₁₀ of rates in s⁻¹ over one saddle at one site, by harmonic transition-state theory. Each takes its method's energies, and r²SCAN+rVV10's quantum vibrations of the atoms that the zero-point terms cover, with those under 50 cm⁻¹ raised to that. The spread is that of the methods with dispersion. It isn't the whole error, since tunnelling, other paths, anharmonic motion and the other atoms' entropy are left out. None is given where a barrier is too low for the theory, or from a molecule that the method binds by under 3kT. They haven't been checked against measurements, and aren't rates of growth or etching.", "tables": [{"of": "From the gas over the saddle. It's for a free site and an ideal gas at 1 Torr, and holds while adsorbed molecules mostly desorb again. None is given where they would mostly fill the site.", "rates": [{"celsius": 25, "log10_per_second": {"r²SCAN+rVV10": -1.1, "HSE06-D3(BJ)": -1.4, "rev-vdW-DF2": 0.4, "RPBE": -11.9}, "spread_in_decades": 1.8}, {"celsius": 250, "log10_per_second": {"r²SCAN+rVV10": 0.6, "HSE06-D3(BJ)": 0.4, "rev-vdW-DF2": 1.4, "RPBE": -5.6}, "spread_in_decades": 1.0}, {"celsius": 600, "log10_per_second": {"r²SCAN+rVV10": 1.7, "HSE06-D3(BJ)": 1.6, "rev-vdW-DF2": 2.2, "RPBE": -2.0}, "spread_in_decades": 0.6}]}, {"of": "From the path's start over the saddle. The molecule can desorb instead, so this doesn't rank gases by how readily they react.", "rates": [{"celsius": 25, "log10_per_second": {"r²SCAN+rVV10": 4.9, "HSE06-D3(BJ)": 4.1, "rev-vdW-DF2": 5.5, "RPBE": null}, "spread_in_decades": 1.4}, {"celsius": 250, "log10_per_second": {"r²SCAN+rVV10": 8.3, "HSE06-D3(BJ)": 7.9, "rev-vdW-DF2": 8.7, "RPBE": null}, "spread_in_decades": 0.8}, {"celsius": 600, "log10_per_second": {"r²SCAN+rVV10": 10.1, "HSE06-D3(BJ)": 9.9, "rev-vdW-DF2": 10.4, "RPBE": null}, "spread_in_decades": 0.5}]}, {"of": "Backwards from the path's end over the saddle.", "rates": [{"celsius": 25, "log10_per_second": {"r²SCAN+rVV10": 11.0, "HSE06-D3(BJ)": 10.2, "rev-vdW-DF2": 11.3, "RPBE": 11.1}, "spread_in_decades": 1.1}, {"celsius": 250, "log10_per_second": {"r²SCAN+rVV10": 11.5, "HSE06-D3(BJ)": 11.0, "rev-vdW-DF2": 11.6, "RPBE": 11.5}, "spread_in_decades": 0.6}, {"celsius": 600, "log10_per_second": {"r²SCAN+rVV10": 11.8, "HSE06-D3(BJ)": 11.5, "rev-vdW-DF2": 11.9, "RPBE": 11.8}, "spread_in_decades": 0.4}]}]}, "states": {"about": "All of these are r²SCAN+rVV10's, unless a key names another method. An atom's number is its place in the cell, and a bonded neighbour is any atom within about 1.3 times the sum of the covalent radii, which at a saddle can be a mere contact. Energies count from the surface before the step, with any arriving gas far away. An imaginary wavenumber is from DFT's curvature along a direction that the optimiser's model gave, so its size is roughly a lower limit. Stiff vibrations are the harmonic ones above 1300 cm⁻¹, of the atoms around the reacting bonds alone. A slab's gap and edges are those of the whole thin slab at its k-points, surface states and underside included, so they aren't the material's own. Those points omit Γ, so they can overstate even the slab's gap, and serve only to compare states. Where a molecule has no bound empty level, its LUMO is a state of its box. The dipole is the whole cell's, and is positive where its positive end is on top. Bader's charges are left out where their basins were doubtful, and on a slab with covalent bonds between like atoms, where their signs can mislead. Hirshfeld's are on another scale, and are usually several times smaller. ", "in_order": [{"state": "the surface before the step", "is": "a minimum", "lengths_Å": {"Si49–H73": 1.49}, "stiff_vibrations_per_cm": [2141, 2145, 2146, 2146, 2149, 2156], "bonded_neighbours_Å": {"Si49": "H73 1.49, Si56 2.34, Si58 2.34, Si46 2.35", "Si50": "H74 1.49, Si57 2.34, Si55 2.34, Si45 2.35", "H73": "Si49 1.49"}, "hirshfeld_charges_e": {"Si49": 0.07, "Si50": 0.07, "H73": -0.07}, "gap_eV": {"r²SCAN+rVV10": 2.07, "HSE06-D3(BJ)": 2.51}, "band_edges_from_the_vacuum_eV": {"r²SCAN+rVV10": {"highest_filled": -5.31, "lowest_empty": -3.23}, "HSE06-D3(BJ)": {"highest_filled": -5.54, "lowest_empty": -3.03}}, "dipole_e_Å": 0.0}, {"state": "the arriving gas", "is": "a molecule of Br₂", "lengths_Å": {"Br85–Br86": 2.29}, "bonded_neighbours_Å": {"Br85": "Br86 2.29", "Br86": "Br85 2.29"}, "hirshfeld_charges_e": {"Br85": 0.0, "Br86": 0.0}, "homo_lumo_gap_eV": {"r²SCAN+rVV10": 2.64, "HSE06-D3(BJ)": 3.7}}, {"state": "the path's start", "is": "a minimum", "energy_eV": -0.27, "lengths_Å": {"Br85–Br86": 2.35, "Si49–H73": 1.53, "Si49–Br85": 3.54, "Si50–Br86": 5.9, "H73–Br85": 2.07}, "stiff_vibrations_per_cm": [1908, 2149, 2155, 2158, 2160, 2170], "bonded_neighbours_Å": {"Si49": "H73 1.53, Si56 2.34, Si58 2.34, Si46 2.34", "Si50": "H74 1.49, Si57 2.34, Si55 2.34, Si45 2.35", "H73": "Si49 1.53", "Br85": "Br86 2.35", "Br86": "Br85 2.35"}, "hirshfeld_charges_e": {"Si49": 0.07, "Si50": 0.07, "H73": -0.08, "Br85": 0.03, "Br86": -0.07}, "gap_eV": {"r²SCAN+rVV10": 1.39, "HSE06-D3(BJ)": 1.93}, "dipole_e_Å": -0.34}, {"state": "the saddle", "is": "a saddle", "energy_eV": 0.21, "lengths_Å": {"Br85–Br86": 2.8, "Si49–H73": 2.08, "Si49–Br85": 2.63, "Si50–Br86": 3.38, "H73–Br85": 1.53}, "stiff_vibrations_per_cm": [1872, 2155, 2157, 2188, 2208, 2210], "bonded_neighbours_Å": {"Si49": "Si58 2.34, Si56 2.34, Si46 2.35, Br85 2.63", "Si50": "H74 1.49, Si55 2.34, Si57 2.34, Si45 2.39", "H73": "Br85 1.53", "Br85": "H73 1.53, Si49 2.63, Br86 2.80", "Br86": "Br85 2.80"}, "hirshfeld_charges_e": {"Si49": 0.09, "Si50": 0.07, "H73": 0.04, "Br85": 0.16, "Br86": -0.33}, "gap_eV": {"r²SCAN+rVV10": 1.76, "HSE06-D3(BJ)": 2.2}, "dipole_e_Å": -0.64}, {"state": "the path's end", "is": "a minimum", "energy_eV": 0.11, "lengths_Å": {"Br85–Br86": 3.21, "Si49–H73": 2.76, "Si49–Br85": 2.63, "Si50–Br86": 2.87, "H73–Br85": 1.45}, "stiff_vibrations_per_cm": [2143, 2144, 2185, 2189, 2191, 2382], "bonded_neighbours_Å": {"Si49": "Si56 2.33, Si58 2.33, Si46 2.34, Br85 2.63", "Si50": "H74 1.48, Si55 2.34, Si57 2.34, Si45 2.46, Br86 2.87", "H73": "Br85 1.45", "Br85": "H73 1.45, Si49 2.63", "Br86": "Si50 2.87"}, "hirshfeld_charges_e": {"Si49": 0.1, "Si50": 0.06, "H73": 0.1, "Br85": 0.21, "Br86": -0.36}, "gap_eV": {"r²SCAN+rVV10": 1.38, "HSE06-D3(BJ)": 1.85}, "dipole_e_Å": -0.43}]}, "structures": {"about": "Positions in Å of the reacting groups and the atoms that hold them, with the vacuum along +z. The minima and saddles are r²SCAN+rVV10's. The slab is periodic in its plane, so two bonded atoms may be printed a cell apart.", "the path's start": "Si45 5.77 -2.71 12.98; Si46 5.77 2.71 12.95; Si49 5.76 4.12 14.82; Si50 5.77 -1.33 14.89; Si55 3.84 0.00 14.88; Si56 3.83 5.44 14.87; Si57 7.70 0.00 14.88; Si58 7.70 5.43 14.88; H73 5.73 3.19 16.03; H74 5.77 -2.22 16.10; Br85 5.98 2.50 17.96; Br86 6.25 1.48 20.06", "the saddle": "Si45 5.76 -2.65 13.01; Si46 5.77 2.66 12.96; Si49 5.77 4.20 14.74; Si50 5.77 -1.30 14.98; Si55 3.81 -0.01 14.90; Si56 3.80 5.46 14.85; Si57 7.72 -0.01 14.90; Si58 7.73 5.46 14.85; H73 5.77 4.35 16.81; H74 5.77 -2.30 16.09; Br85 5.77 2.82 16.98; Br86 5.77 0.22 18.00", "the path's end": "Si45 5.77 -2.58 13.06; Si46 5.77 2.62 12.94; Si49 5.77 4.20 14.67; Si50 5.77 -1.25 15.12; Si55 3.80 0.00 14.92; Si56 3.81 5.46 14.84; Si57 7.73 0.00 14.92; Si58 7.72 5.46 14.84; H73 5.76 4.49 17.41; H74 5.76 -2.44 16.01; Br85 5.77 3.09 17.05; Br86 5.77 -0.06 17.73"}, "notes_on_the_results": {"doubts": ["Another proposed path, which might be lower, came to nothing in DFT. It reacted in another way first. That may be the path that is now given."]}, "run_times": ["search for the step's paths with the learned potential PET-MAD and D3(BJ), 2 runs (86 atoms): 812 to 4,677 s each on 16 vCPUs (AMD EPYC).", "starts for a second search with the learned potential PET-MAD and D3(BJ), 2 runs (86 atoms): 207 to 215 s each on 8 vCPUs (AMD EPYC).", "searches for saddles and their ends with a learned potential, and not DFT, 2 runs (86 atoms): 81 to 215 s each on one shared H100.", "single points on a second search's paths with the learned potential PET-MAD and D3(BJ) (86 atoms): 98 s on 4 vCPUs (AMD EPYC).", "r²SCAN+rVV10 relaxation in VASP, with the learned potential PET-MAD choosing the steps, 10 runs (84 to 86 atoms): 219 to 1,595 s each on 32 vCPUs (AMD EPYC, Intel Xeon).", "r²SCAN+rVV10 single point in VASP, after a rough start in RPBE, 16 runs (84 to 86 atoms): 200 to 1,847 s each on 32 vCPUs (AMD EPYC, Intel Xeon).", "r²SCAN+rVV10 relaxation of a molecule in VASP, with the learned potential PET-MAD choosing the steps, 2 runs (2 atoms): 65 to 223 s each on 8 vCPUs (AMD EPYC).", "r²SCAN+rVV10 single point of a molecule in VASP, after a rough start in RPBE, 2 runs (2 atoms): 91 to 199 s each on 8 vCPUs (AMD EPYC).", "r²SCAN+rVV10 search for saddles and their ends in VASP, with the learned potential PET-MAD choosing the steps, 2 runs (86 atoms): 35,525 to 61,901 s each on 32 vCPUs (AMD EPYC, Intel Xeon).", "search for the lowest product with the learned potential PET-MAD and D3(BJ) (86 atoms): 104 s on 16 vCPUs (AMD EPYC).", "first guesses at the step's saddles with the learned potential PET-MAD and D3(BJ) (86 atoms): 226 s on 16 vCPUs (AMD EPYC).", "relaxations with a learned potential, and not DFT (84 atoms): 17 s on one shared H100.", "checks of the proposed structures with the learned potential PET-MAD and D3(BJ) (86 atoms): 22 s on 8 vCPUs (AMD EPYC).", "rev-vdW-DF2 single point of a molecule in VASP, after a rough start in RPBE, 2 runs (2 atoms): 36 to 129 s each on 8 vCPUs (AMD EPYC, Intel Xeon).", "RPBE single point of a molecule in VASP, after a rough start in RPBE, 2 runs (2 atoms): 18 to 41 s each on 8 vCPUs (AMD EPYC).", "HSE06-D3(BJ) single point of a molecule in VASP, after a rough start in RPBE, 2 runs (2 atoms): 26 to 54 s each on 8 vCPUs (AMD EPYC, Intel Xeon).", "rev-vdW-DF2 single point in VASP, after a rough start in RPBE, 9 runs (84 to 86 atoms): 163 to 742 s each on 16 vCPUs (AMD EPYC, Intel Xeon).", "RPBE single point in VASP, after a rough start in RPBE, 9 runs (84 to 86 atoms): 140 to 613 s each on 16 vCPUs (AMD EPYC, Intel Xeon).", "HSE06-D3(BJ) single point in VASP, after a rough start in RPBE, 9 runs (84 to 86 atoms): 651 to 4,593 s each on 32 vCPUs (AMD EPYC, Intel Xeon).", "r²SCAN+rVV10 force constants by finite differences in VASP, 10 runs (84 to 86 atoms): 3,184 to 7,663 s each on 32 vCPUs (AMD EPYC, Intel Xeon).", "r²SCAN+rVV10 force constants by finite differences in VASP, 2 runs (2 atoms): 276 to 281 s each on 8 vCPUs (AMD EPYC).", "search for open lines to the bond with the learned potential PET-MAD and D3(BJ) (86 atoms): 409 s on 16 vCPUs (Intel Xeon).", "r²SCAN+rVV10 search for a direct attack in VASP, with the learned potential PET-MAD choosing the steps, 3 runs (86 atoms): 932 to 1,508 s each on 32 vCPUs (AMD EPYC)."]}